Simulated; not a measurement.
{"formula": "C22H34CoN2O20Zn", "space_group": "P-1", "property": "relaxed structure and formation energy", "method": {"name": "r²SCAN+U+rVV10 (U = 2.3 eV on Co)", "program": "dft", "known_error": "On molecular and organic crystals with hydrogen in our tests, none with a Hubbard U, it put 14 formation energies 0.1 eV per atom below their measured enthalpies, and made volumes 5% too small, on average. Its competing phases and elements may have used any of our builds. Put on one zero, their energies agreed within 0.13 meV per atom in nine of ten, but about one magnetic run in fifty ended in another state."}, "notes": ["The hull is built from a list of measured and predicted phases of these elements, in the same method. Most of those were relaxed by a learned potential and then loosely by DFT, which in a few left the potential's cell as it was.", "The energies of the metals with a U, and of O₂, F₂ and Cl₂, each have a shift that is fitted to measured formation enthalpies.", "The formation energy leaves out zero-point energy, which matters with so much hydrogen, and in our tests those of compounds rich in N–H bonds lay 0.06 to 0.19 eV per atom below their measured enthalpies.", "An organic compound can lie far above the hull and still keep, since its bonds change only over high barriers.", "The groups are judged by their atoms' distances, and leave out bonds to metals.", "A label such as H1 counts that element's sites, in the structure's order.", "Our list of phases has no other structure of this formula, so none was compared.", "In our tests on oxides, the gap in r²SCAN with a U missed measured ones by 0.5 eV on average, and was about as often too wide as too narrow.", "r²SCAN+U+rVV10 can choose the wrong magnetic order, or give one to a crystal that really has none."], "caution": "Some of these results are doubtful; see the notes after them.", "values": {"formation_energy_eV_per_atom": -0.703, "energy_above_hull_meV_per_atom": 106, "band_gap_eV": 3.33, "gap_is_direct": true, "least_direct_gap_eV": 3.33, "density_g_per_cm3": 1.84, "volume_Å3_per_atom": 8.68, "magnetic_order": "ferromagnetic", "kind_of_order_is_decided_in_this_method": false, "net_moment_μB_per_formula_unit": 3.0, "covalent_groups_of_non_metals_per_formula_unit": {"C4H12N2": 1, "C9H3O6": 2, "H2O": 8}, "dimensions_of_bonding": 1, "is_polar": false, "nearest_neighbours_Å": {"H–O": 0.97, "N–H": 1.04, "H–C": 1.08, "C–O": 1.26, "C–C": 1.39, "Co–O": 2.04, "Zn–O": 2.06}, "neighbours": {"N": "2 H at 1.04 and 1.05 Å (109° apart) and 2 C at 1.49 Å (C–N–C 111°)", "H1": "1 N at 1.04 Å, facing 1 O at 1.78 Å (N–H···O 160°)", "H2, H3, H4, H6, H8, H14 and H15": "1 C at 1.08 to 1.09 Å", "H5": "1 N at 1.05 Å, facing 1 O at 1.70 Å (N–H···O 171°)", "H7, H9, H10, H11, H12, H13 and H16": "1 O at 0.98 to 1.00 Å, facing 1 O at 1.60 to 1.74 Å (O–H···O 159 to 173°)", "H17": "1 O at 0.97 Å, facing 1 O at 1.88 Å (O–H···O 159°)", "Zn": "6 O (2 at 2.06, 2 at 2.08 and 2 at 2.12 Å) [ZnO₆ octahedron, angles 83 to 97°]", "Co": "6 O (2 at 2.04, 2 at 2.12 and 2 at 2.16 Å)", "C1 and C2": "2 H at 1.09 Å (109° apart), 1 N at 1.49 Å and 1 C at 1.51 Å (N–C–C 110 to 111°)", "C3, C6 and C11": "2 O at 1.26 to 1.27 Å (119 to 124° apart) and 1 C at 1.48 to 1.50 Å", "C4, C8 and C9": "1 H at 1.08 Å and 2 C at 1.39 Å (C–C–C 120 to 121°)", "C5, C7 and C10": "3 C at 1.39 to 1.50 Å", "O1 and O3": "1 C at 1.27 Å and 1 Co at 2.12 to 2.16 Å (C–O–Co 89 to 91°)", "O2": "1 C at 1.26 Å and 1 Zn at 2.06 Å (C–O–Zn 125°)", "O4 and O5": "2 H at 0.98 to 0.99 Å (109 to 110° apart) and 1 Zn at 2.08 to 2.12 Å", "O6": "2 H at 1.00 Å (104° apart) and 1 Co at 2.04 Å", "O7, O8 and O10": "1 C at 1.26 Å", "O9": "2 H at 0.97 and 0.98 Å (107° apart)"}, "lowest_mixture_of_other_formulas": [{"formula": "H2O", "space_group": "R-3", "share_of_atoms": 0.45, "formation_energy_eV_per_atom": -1.085, "structure_is_from": "the Materials Project"}, {"formula": "C", "share_of_atoms": 0.25}, {"formula": "(NH4)2CO3·H2O", "space_group": "Pnma", "share_of_atoms": 0.212, "formation_energy_eV_per_atom": -0.868, "structure_is_from": "OQMD"}, {"formula": "CoCO3", "space_group": "R-3c", "share_of_atoms": 0.062, "formation_energy_eV_per_atom": -1.506, "structure_is_from": "the Materials Project"}, {"formula": "ZnO", "space_group": "P6_3mc", "share_of_atoms": 0.025, "formation_energy_eV_per_atom": -1.692, "structure_is_from": "the Materials Project"}], "energy_above_that_mixture_meV_per_atom": 106}, "structure": {"cell": {"a": 7.009, "b": 10.473, "c": 10.41, "alpha": 111.1, "beta": 90.11, "gamma": 102.24}, "sites": [["N", "2i", 0.0189, 0.0188, 0.6435], ["H", "2i", 0.0404, 1.0059, 0.2745], ["H", "2i", 0.0883, 0.1899, 0.4916], ["H", "2i", 0.0857, 0.3238, 0.8329], ["H", "2i", 0.1346, 0.8215, 0.3277], ["H", "2i", 0.156, 0.0893, 0.6787], ["H", "2i", 0.1583, 0.85, 0.5763], ["H", "2i", 0.1632, 0.8074, 0.7957], ["H", "2i", 0.2633, 0.9942, 0.4335], ["H", "2i", 0.2635, 0.4049, 0.3325], ["H", "2i", 0.2676, 0.146, 0.1817], ["H", "2i", 0.2895, 0.9653, 0.8325], ["H", "2i", 0.3189, 0.398, 0.4757], ["H", "2i", 0.3255, -0.0036, 0.1524], ["H", "2i", 0.33, 0.7644, 0.9448], ["H", "2i", 0.4095, 0.5604, 0.2243], ["H", "2i", 0.4377, 0.2701, 0.5904], ["H", "2i", 0.4281, 0.6317, 0.4734], ["Zn", "1a", 0, 0, 0], ["Co", "1g", 0, 0.5, 0.5], ["C", "2i", 0.05, 0.8885, 0.5341], ["C", "2i", 0.1215, 0.919, 0.4091], ["C", "2i", 0.1201, 0.5301, 0.7358], ["C", "2i", 0.1664, 0.423, 0.9066], ["C", "2i", 0.1977, 0.5426, 0.8736], ["C", "2i", 0.207, 0.2975, 0.064], ["C", "2i", 0.2392, 0.4292, 0.0335], ["C", "2i", 0.3019, 0.6705, 0.9694], ["C", "2i", 0.346, 0.5566, 0.1278], ["C", "2i", 0.3771, 0.6779, 0.0966], ["C", "2i", 0.4937, 0.1867, 0.8082], ["O", "2i", 0.0239, 0.4125, 0.6524], ["O", "2i", 0.1095, 0.1863, 0.9725], ["O", "2i", 0.1505, 0.6359, 0.6993], ["O", "2i", 0.161, 0.9074, 0.8389], ["O", "2i", 0.216, 0.0441, 0.1622], ["O", "2i", 0.2599, 0.4541, 0.4338], ["O", "2i", 0.2807, 0.304, 0.1778], ["O", "2i", 0.3893, 0.1895, 0.7105], ["O", "2i", 0.4499, 0.2974, 0.5095], ["O", "2i", 0.4913, 0.0773, 0.8337]], "relaxed_in": "r²SCAN+U+rVV10 (U = 2.3 eV on Co)", "before_relaxation": {"source": "a measured one from the Crystallography Open Database", "space_group": "P-1", "cell": {"a": 7.189, "b": 10.588, "c": 10.593, "alpha": 110.67, "beta": 91.43, "gamma": 102.54}, "sites": [["N", "2i", 0.0257, 0.0221, 0.6422], ["H", "2i", 0.0155, 0.9972, 0.2856], ["H", "2i", 0.0623, 0.1798, 0.4886], ["H", "2i", 0.0929, 0.3392, 0.8432], ["H", "2i", 0.1303, 0.8356, 0.3416], ["H", "2i", 0.138, 0.0865, 0.6699], ["H", "2i", 0.1535, 0.8599, 0.5715], ["H", "2i", 0.1647, 0.8265, 0.8134], ["H", "2i", 0.2409, 0.9873, 0.4338], ["H", "2i", 0.2433, 0.4067, 0.3523], ["H", "2i", 0.2545, 0.1333, 0.1849], ["H", "2i", 0.274, 0.958, 0.8452], ["H", "2i", 0.2993, 0.4137, 0.4778], ["H", "2i", 0.3112, 0.0126, 0.1557], ["H", "2i", 0.3267, 0.7485, 0.9462], ["H", "2i", 0.3962, 0.5604, 0.2085], ["H", "2i", 0.4305, 0.2567, 0.5672], ["H", "2i", 0.4535, 0.6469, 0.4809], ["Zn", "1a", 0, 0, 0], ["Co", "1g", 0, 0.5, 0.5], ["C", "2i", 0.0558, 0.8925, 0.5357], ["C", "2i", 0.1171, 0.9211, 0.4111], ["C", "2i", 0.1219, 0.5304, 0.734], ["C", "2i", 0.1645, 0.4234, 0.9056], ["C", "2i", 0.1985, 0.5424, 0.8722], ["C", "2i", 0.202, 0.2991, 0.0644], ["C", "2i", 0.2372, 0.4302, 0.0319], ["C", "2i", 0.305, 0.6689, 0.9675], ["C", "2i", 0.3456, 0.5563, 0.1251], ["C", "2i", 0.3789, 0.6771, 0.0939], ["C", "2i", 0.4949, 0.1867, 0.809], ["O", "2i", 0.0274, 0.4139, 0.6503], ["O", "2i", 0.1055, 0.1875, 0.9742], ["O", "2i", 0.1526, 0.6365, 0.7003], ["O", "2i", 0.1634, 0.9115, 0.8462], ["O", "2i", 0.2138, 0.0466, 0.1636], ["O", "2i", 0.2548, 0.4571, 0.4359], ["O", "2i", 0.2716, 0.308, 0.1791], ["O", "2i", 0.3929, 0.1899, 0.7116], ["O", "2i", 0.4469, 0.287, 0.5029], ["O", "2i", 0.4937, 0.0782, 0.8333]]}}, "measured": ["Measured at 294 K: a = 7.189 Å, b = 10.588 Å, c = 10.593 Å, α = 110.67°, β = 91.43° and γ = 102.54° (Wei et al., Acta Crystallographica E, 2006; COD 2210608). The relaxed volume is 5.2% smaller. In the measured cell, the relaxed fractional coordinates put every atom but H within 0.11 Å of its measured place, and every H within 0.26 Å. A measured place of H is often rough, above all where it was found with X-rays, which hardly see H and put it too near the atom that it is bonded to."], "notes_on_the_results": {"notes": ["DFT reaches this structure both by itself and after a learned potential has taken the relaxation's first steps. No distortion of lower symmetry was looked for, except any that an order of spins or orbitals brings, so the crystal may be unstable against one.", "Its volume ends 5% smaller than in the measured structure from which it began. The calculation leaves out thermal and zero-point expansion.", "The strongest bonds, judged by their lengths, form chains and separate C₄H₁₂N₂ and H₂O groups, and the shortest contact between those is H–O at 1.60 Å. That joins two of one kind of part, and not parts of different kinds. Between atoms other than H it is O–O at 2.58 Å.", "The formation energy is relative to N₂ molecules, H₂ molecules, hcp Zn, Co's fitted energy, graphite and O₂'s fitted energy.", "The magnetic order is undecided, since the lowest states are too close to rank with confidence. The spins lie 7.0 Å or more apart and hardly couple, so they would be paramagnetic at all but the lowest temperatures.", "Occupations of the d shells' natural orbitals, out of 1 for each spin, with U = 2.3 eV on Co: Co, majority 1.00 × 4, 0.99 and minority 0.99 × 2, 0.13, 0.11, 0.03.", "The electrons with a U may settle in several states, and this is the lowest that a search found in this cell.", "The band gap is direct, at the zone-boundary point k = (0.5, 0, 0). Both edges of the gap belong to the majority spin. The valence bands are as high at the zone-boundary point k = (0.5, −0.5, 0.5), to within 0.01 eV. Here k is in the reciprocal axes of the conventional cell."]}, "run_times": {"relaxation_and_ground_state": ["The learned potential PET-OMat, first guess at the structure, which DFT may not use (80 atoms): 56 s on 4 vCPUs (AMD EPYC).", "r²SCAN+U+rVV10 single point, 19 runs: from 11 s (80 atoms, 18 k-points, light settings) to 39 s (160 atoms, 9 k-points, spin-polarised, light settings) on 16 vCPUs (AMD EPYC), summing to 8.2 min.", "r²SCAN+U+rVV10 search for the lowest filling of the orbitals, 3 runs (80 atoms, 6 k-points, spin-polarised, light settings): 49 s to 8.0 min each on 16 vCPUs (AMD EPYC), summing to 16 min.", "r²SCAN+U+rVV10 relaxation, 6 runs (spin-polarised): from 37 s (80 atoms, 18 k-points, 2 steps) to 1.9 min (160 atoms, 36 k-points, 2 steps) on 16 vCPUs (AMD EPYC), summing to 8.0 min.", "r²SCAN+U+rVV10 single point with band energies, 3 runs (80 atoms, 72 k-points, spin-polarised): from 85 s (bands at 30 k-points) to 2.2 min (bands at 66 k-points) on 16 vCPUs (AMD EPYC), summing to 5.2 min.", "Together these used 10 vCPU-hours."]}}